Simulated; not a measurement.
{"formula": "K4Ce3AgS8", "space_group": "R-3m", "property": "electric field gradients and quadrupole couplings", "method": {"name": "r²SCAN+rVV10", "program": "dft", "known_error": "These runs use the DFT code's usual PAW data, as the ground state did."}, "notes": ["The gradients are for atoms at rest. Vzz is the tensor's principal value of largest size. A coupling is the size of eQVzz/h, for the isotope's tabulated quadrupole moment Q (Stone, IAEA, INDC(NDS)-0833, 2021). A site's number counts its element's sites in the structure's order.", "Spin–orbit coupling is left out, which can move the gradients at and beside Ce. In our tests it moved some heavy elements' by next to nothing, and Bi's in Bi₂Se₃ by over half.", "The gradients are those of the magnetic state, whose order, uneven filling of the orbitals or slight distortion can give a site a gradient or an asymmetry that the structure's symmetry forbids. Where it makes a site's atoms differ, the largest is given. An NQR line leaves out the hyperfine field of that order, which would split it.", "The remaining notes are on the crystal's structure and ground state.", "r²SCAN leaves the 4f electron of trivalent Ce at the Fermi level, which can make an insulator a metal. A partly filled 4f shell has several states in r²SCAN, and a calculation can end in one that is up to 0.1 eV per atom above the lowest.", "r²SCAN+rVV10 can give a metal moments that are too large, or that the real one lacks, and can choose the wrong order."], "caution": "Some of these results are doubtful; see the notes after them.", "values": {"sites": {"K1": {"Vzz_1e21_V_per_m2": -2.06, "asymmetry": 0.0, "Vzz_axis": "along c", "isotope": "39K", "quadrupole_coupling_size_MHz": 3.0, "highest_NQR_line_MHz": 1.5}, "K2": {"Vzz_1e21_V_per_m2": -1.59, "asymmetry": 0.19, "Vzz_axis": "along c", "isotope": "39K", "quadrupole_coupling_size_MHz": 2.32, "highest_NQR_line_MHz": 1.17}, "Ag": {"Vzz_1e21_V_per_m2": 2.83, "asymmetry": 0.0}, "Ce": {"Vzz_1e21_V_per_m2": null}, "S1": {"Vzz_1e21_V_per_m2": 0.09, "asymmetry": 0.0, "isotope": "33S", "quadrupole_coupling_size_MHz": 0.147, "highest_NQR_line_MHz": 0.074}, "S2": {"Vzz_1e21_V_per_m2": 1.09, "asymmetry": 0.51, "isotope": "33S", "quadrupole_coupling_size_MHz": 1.83, "highest_NQR_line_MHz": 0.953}}}, "structure": {"cell": {"a": 8.187, "c": 21.75}, "sites": [["K", "3a", 0, 0, 0], ["K", "9e", 0.5, 0, 0], ["Ag", "3b", 0, 0, 0.5], ["Ce", "9d", 0.5, 0, 0.5], ["S", "6c", 0, 0, 0.2368], ["S", "18h", 0.1608, 0.8392, 0.0983]], "relaxed_in": "r²SCAN+rVV10", "starting_structure": "a calculated one from the Alexandria database"}, "ground_state": {"method": "r²SCAN+rVV10", "program": "dft", "energy_above_hull_meV_per_atom": 43, "magnetic_order": "ferromagnetic", "kind_of_order_is_decided_in_this_method": false}, "notes_on_the_results": {"notes": ["In 10²¹ V/m², Vzz comes out as +8.53 (asymmetry 0.12) at Ce. That isn't given as a value, since the f shell may be partly filled, and this calculation can't be relied on for which of its orbitals are filled.", "At Ag, S1 and S2, a coarser mesh of k-points may change the gradient by up to a quarter, or by 0.04 × 10²¹ V/m² where it is small.", "The remaining notes are on the crystal's structure and ground state.", "The magnetic order is undecided, since the lowest states are too close to rank with confidence.", "The ground state's Fermi level lies less than 0.1 eV below a gap of about 0.4 eV, with 2 holes between them for every 16 atoms."]}, "run_times": {"this_property": ["r²SCAN+rVV10 single point with electric field gradients (16 atoms, 448 k-points, spin-polarised): 96 s on 16 vCPUs (Intel Xeon).", "r²SCAN+rVV10 single point with electric field gradients on a coarser k-mesh as a check (16 atoms, 6×6×6 k-mesh, spin-polarised): 3.4 min on 4 vCPUs (Intel Xeon).", "Together these used 39 vCPU-minutes."]}}